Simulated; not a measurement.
{"formula": "FeSi2", "space_group": "Cmce", "property": "electric field gradients and quadrupole couplings", "method": {"name": "r²SCAN", "program": "dft", "known_error": "In our tests on 74 crystals, 83 quadrupole couplings of various elements lay typically 10% from the measured ones, and within 25% four times in five, though small ones can be far off."}, "notes": ["The gradients are for atoms at rest. Vzz is the tensor's principal value of largest size. A site's number counts its element's sites in the structure's order.", "The remaining notes are on the crystal's structure and ground state.", "In an intermetallic compound, boride, carbide or silicide of a transition metal, the gap in r²SCAN can be too wide as well as too narrow."], "caution": "Some of these results are doubtful; see the notes after them.", "values": {"sites": {"Fe1": {"Vzz_1e21_V_per_m2": 2.98, "asymmetry": 0.84, "Vzz_axis": "along a"}, "Fe2": {"Vzz_1e21_V_per_m2": -1.15, "asymmetry": 0.71, "Vzz_axis": "along a"}, "Si1": {"Vzz_1e21_V_per_m2": -2.86, "asymmetry": 0.93}, "Si2": {"Vzz_1e21_V_per_m2": -3.58, "asymmetry": 0.96}}}, "structure": {"cell": {"a": 9.814, "b": 7.704, "c": 7.755}, "sites": [["Fe", "8d", 0.2168, 0, 0], ["Fe", "8f", 0, 0.1932, 0.1878], ["Si", "16g", 0.1267, 0.0444, 0.727], ["Si", "16g", 0.1282, 0.2265, 0.4506]], "relaxed_in": "r²SCAN", "starting_structure": "a measured one from the Crystallography Open Database"}, "ground_state": {"method": "r²SCAN", "program": "dft", "energy_above_hull_meV_per_atom": 0, "magnetic_order": "none"}, "notes_on_the_results": {"notes": ["By Löwdin's projections, Fe1's d orbitals hold 7.20 electrons, and dxy + dx²−y² − (dxz + dyz)/2 − dz² is +0.04, with z along the axis of Vzz; Fe2's d orbitals hold 7.19 electrons, and dxy + dx²−y² − (dxz + dyz)/2 − dz² is −0.11, with z along the axis of Vzz. These counts move charge from anions to cations, so they compare only between sites with like neighbours, and to about 0.03 electron. A positive imbalance makes Vzz more positive, but uneven p orbitals, which aren't counted, often outweigh it.", "Where the asymmetry is near 1, Vzz's sign and axis say little."]}, "run_times": {"this_property": ["r²SCAN single point with electric field gradients (24 atoms, 128 k-points): 18 s on 4 vCPUs (AMD EPYC).", "r²SCAN single point (24 atoms, 128 k-points): 31 s on 4 vCPUs (AMD EPYC).", "Together these used 3.3 vCPU-minutes."]}}